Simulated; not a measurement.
{"formula": "TiW2Te2Se4", "space_group": "P3m1", "property": "band gap", "method": {"name": "HSE06, without phonons or spin–orbit coupling, but for the values that name the coupling", "program": "dft", "known_error": "In our tests HSE06 closed several narrow gaps, of up to 0.3 eV, and an optical one of 0.75 eV. A zero can also be false where the real crystal has a lower symmetry."}, "notes": ["The calculation keeps the crystal's symmetry, so it could miss a gap that needs orbitals or charges to order, or atoms to pair."], "structure": {"cell": {"a": 3.401, "c": 20.862}, "sites": [["Ti", "1a", 0, 0, 0], ["W", "1a", 0, 0, 0.3585], ["W", "1b", "1/3", "2/3", 0.6695], ["Te", "1b", "1/3", "2/3", 0.0908], ["Te", "1b", "1/3", "2/3", 0.9095], ["Se", "1a", 0, 0, 0.5913], ["Se", "1a", 0, 0, 0.7477], ["Se", "1b", "1/3", "2/3", 0.2804], ["Se", "1b", "1/3", "2/3", 0.4367]], "relaxed_in": "r²SCAN+rVV10", "starting_structure": "a calculated one from the Alexandria database"}, "values": {"band_gap_eV": 0.0, "band_gap_with_spin_orbit_eV": 0.0}, "ground_state": {"method": "r²SCAN+rVV10", "program": "dft", "energy_above_hull_meV_per_atom": 127, "band_gap_eV": 0.0, "band_gap_with_spin_orbit_eV": 0.0, "magnetic_order": "none"}, "notes_on_the_results": {"notes": ["The valence and conduction bands overlap, by at least 0.37 eV.", "When HSE06 is made self-consistent with spin–orbit coupling, any gap is still under 0.05 eV."]}, "run_times": {"this_property": ["HSE06 single point with band energies (9 atoms, 144 k-points, bands at 7 k-points): 1.9 min on 16 vCPUs (Intel Xeon).", "HSE06 single point (9 atoms, 144 k-points): 52 s on 16 vCPUs (Intel Xeon).", "HSE06+SOC single point with band energies (9 atoms, 144 k-points, bands at 1 k-point): 7.5 min on 32 vCPUs (Intel Xeon).", "Together these used 4.7 vCPU-hours."]}}